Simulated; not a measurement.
{"formula": "CaNi2Al8", "space_group": "Pbam", "property": "surface energy and work function", "of": {"face": "(1 0 0)", "termination": "Al, with CaNiAl3 at 0.97 Å beneath it as cut"}, "method": {"name": "r²SCAN on a slab", "program": "dft", "known_error": "In our r²SCAN tests, work functions were 0.2 eV too low on average and up to 0.7 (37 faces of 16 crystals), and five elements' mean surface energies within 21% of measurement; compounds' are untested."}, "notes": ["The slab has no spin, so any moment that Ni would take up at the face is left out.", "The surface stress is rough: in our test on one face of a metal, it went from 0.8 to 1.9 N/m with the mesh and the thickness.", "The cut breaks 21.1 Al–Al (2.66 to 3.04 Å), 17.6 Ca–Al (3.12 to 3.16 Å) and 3.5 Ni–Al (2.45 Å) bonds per nm², for the two new faces together.", "The slab is bare and stoichiometric. A learned potential (PET-OMat) chose its cut and starting positions, from which r²SCAN relaxed it. A reconstruction may have been missed, and no other thickness was tried."], "structure": {"cell": {"a": 12.485, "b": 14.393, "c": 3.947}, "sites": [["Ca", "4g", 0.1593, 0.1824, 0], ["Ni", "4g", 0.0354, 0.5939, 0], ["Ni", "4g", 0.1542, 0.9038, 0], ["Al", "2a", 0, 0, 0], ["Al", "2d", 0, 0.5, 0.5], ["Al", "4g", 0.0982, 0.7464, 0], ["Al", "4g", 0.1589, 0.4552, 0], ["Al", "4h", 0.0252, 0.8678, 0.5], ["Al", "4h", 0.0473, 0.3205, 0.5], ["Al", "4h", 0.1614, 0.6195, 0.5], ["Al", "4h", 0.1667, 0.0106, 0.5], ["Al", "4h", 0.2378, 0.8273, 0.5]], "relaxed_in": "r²SCAN", "starting_structure": "a calculated one from the Materials Project", "slab": {"atoms": 44, "thickness_A": 12.5, "surface_cell": {"a": 3.95, "b": 14.39, "gamma": 90.0}}}, "values": {"surface_energy_J_per_m2": 1.16, "work_function_eV": 3.86, "tensile_surface_stress_averaged_over_directions_N_per_m": 2.0, "outer_atoms_move_out_from_slab_middle_A": {"Al": -0.17}}, "ground_state": {"method": "r²SCAN", "program": "dft", "energy_above_hull_meV_per_atom": 0, "magnetic_order": "none"}, "run_times": {"this_property": ["The learned potential PET-OMat, first guess at the structure, which DFT may not use (44 atoms): 16 s on 4 vCPUs (AMD EPYC).", "The learned potential PET-OMat, screening and relaxations of candidate slabs, 4 runs: from 55 s (at most 112 atoms, 1 face) to 3.6 min (at most 200 atoms, 8 faces) on 16 vCPUs, summing to 7.6 min.", "r²SCAN relaxation in a fixed cell, 4 runs (cell with vacuum, 5 steps): from 53 s (44 atoms, 30 k-points) to 3.6 min (88 atoms, 20 k-points) on 16 vCPUs (AMD EPYC), summing to 8.6 min.", "r²SCAN single point, 7 runs: from 41 s (44 atoms, 350 k-points) to 2.6 min (88 atoms, 42 k-points, cell with vacuum) on 16 vCPUs (AMD EPYC), summing to 11 min.", "Together these used 7.2 vCPU-hours.", "These runs were for 4 cuts of its faces together."]}}